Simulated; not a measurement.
{"formula": "Mg2TiRh5B2", "space_group": "P4/mbm", "property": "electric field gradients and quadrupole couplings", "method": {"name": "r²SCAN", "program": "dft", "known_error": "In our tests on 74 crystals, 83 quadrupole couplings of various elements lay typically 10% from the measured ones, and within 25% four times in five, though small ones can be far off."}, "notes": ["The gradients are for atoms at rest. Vzz is the tensor's principal value of largest size. A coupling is the size of eQVzz/h, for the isotope's tabulated quadrupole moment Q (Stone, IAEA, INDC(NDS)-0833, 2021). A site's number counts its element's sites in the structure's order."], "caution": "Some of these results are doubtful; see the notes after them.", "values": {"sites": {"Mg": {"Vzz_1e21_V_per_m2": -0.3, "asymmetry": 0.2, "isotope": "25Mg", "quadrupole_coupling_size_MHz": 1.43, "highest_NQR_line_MHz": 0.426}, "Ti": {"Vzz_1e21_V_per_m2": -2.66, "asymmetry": 0.0, "isotope": "49Ti", "quadrupole_coupling_size_MHz": 15.9, "highest_NQR_line_MHz": 3.41}, "Rh1": {"Vzz_1e21_V_per_m2": -5.67, "asymmetry": 0.9}, "Rh2": {"Vzz_1e21_V_per_m2": 2.68, "asymmetry": 0.91}, "B": {"Vzz_1e21_V_per_m2": -0.19, "asymmetry": 0.79, "Vzz_axis": "along c", "isotope": "11B", "quadrupole_coupling_size_MHz": 0.189, "highest_NQR_line_MHz": 0.104}}}, "structure": {"cell": {"a": 9.388, "c": 2.936}, "sites": [["Mg", "4g", 0.1764, 0.6764, 0], ["Ti", "2a", 0, 0, 0], ["Rh", "2c", 0, 0.5, 0.5], ["Rh", "8j", 0.071, 0.2163, 0.5], ["B", "4g", 0.3764, 0.8764, 0]], "relaxed_in": "r²SCAN", "starting_structure": "a calculated one from the Materials Cloud three-dimensional crystals database, as copied in the data set Massive Atomic Diversity"}, "ground_state": {"method": "r²SCAN", "program": "dft", "energy_above_hull_meV_per_atom": 2, "magnetic_order": "none"}, "notes_on_the_results": {"notes": ["By Löwdin's projections, B's p orbital along the axis of Vzz holds 0.85 electrons, and the two across it 0.89 each on average. These counts move charge from anions to cations, so they compare only between sites with like neighbours, and to about 0.03 electron. In our tests an imbalance of under 0.2 electron followed the gradient poorly.", "At Mg, Ti, Rh1 and Rh2, a coarser mesh of k-points may change the gradient by up to a quarter, or by 0.04 × 10²¹ V/m² where it is small.", "Where the asymmetry is near 1, Vzz's sign and axis say little."]}, "run_times": {"this_property": ["r²SCAN single point with electric field gradients, 2 runs (20 atoms): 11 s (352 k-points) and 17 s (700 k-points) on 16 vCPUs (AMD EPYC).", "r²SCAN single point (20 atoms, 352 k-points): 16 s on 16 vCPUs (AMD EPYC).", "Together these used 12 vCPU-minutes."]}}